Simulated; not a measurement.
{"formula": "La3Y3ScSe8", "space_group": "R-3m", "property": "plasma frequency and Fermi velocity", "method": {"name": "r²SCAN+rVV10", "program": "The DFT code and BoltzTraP2 26.3.1", "known_error": "In our tests on 28 metals, its plasma frequencies missed the measured ones by 13% in the median and were mostly too high, most of all in the magnets Fe and FeSn, at 1.7 and 2.6 times the measured."}, "notes": ["BoltzTraP2 interpolated the bands from 8672 irreducible k-points. The sums over the Fermi surface are at 300 K, without spin–orbit coupling. The plasma frequency is Drude's, unscreened. All electrons are taken to have one mean free path λ, which isn't calculated. Correlations that make electrons heavier are left out."], "structure": {"cell": {"a": 8.216, "c": 20.637}, "sites": [["La", "9d", 0.5, 0, 0.5], ["Y", "9e", 0.5, 0, 0], ["Sc", "3a", 0, 0, 0], ["Se", "6c", 0, 0, 0.2563], ["Se", "18h", 0.1637, 0.8363, 0.0759]], "relaxed_in": "r²SCAN+rVV10", "starting_structure": "a calculated one from the Alexandria database"}, "values": {"plasma_frequency_eV": 3.51, "rms_fermi_velocity_1e5_m_per_s": 5.27, "resistivity_times_mean_free_path_1e-16_ohm_m2": 22.9, "lowest_plasma_frequency_eV": 3.48, "highest_plasma_frequency_eV": 3.53, "resistivity_times_mean_free_path_along_best_axis_1e-16_ohm_m2": 22.6, "resistivity_times_mean_free_path_along_worst_axis_1e-16_ohm_m2": 23.4}, "ground_state": {"method": "r²SCAN+rVV10", "program": "dft", "energy_above_hull_meV_per_atom": 22, "magnetic_order": "none"}, "notes_on_the_results": {"notes": ["The plasma frequency is 3.53 eV in the ab plane and 3.48 along c, with a root mean square of 3.51. On their own k-mesh, these sums have 0.46 states per eV and atom at the Fermi level.", "The resistivity times λ is 22.6 × 10⁻¹⁶ Ω m² in the ab plane and 23.4 along c, with a harmonic mean of 22.9."]}, "run_times": {"this_property": ["r²SCAN+rVV10 single point with band energies, 21 runs (15 atoms, 5×5×5 k-mesh): from 19 s (bands at 32 k-points) to 2.0 min (bands at 1,239 k-points) on 16 vCPUs (AMD EPYC), summing to 25 min.", "BoltzTraP2, band interpolation and Boltzmann transport, 6 runs (15 atoms, 7 bands): from 3 s (32 irreducible k-points) to 64 s (3,009 irreducible k-points) on 4 vCPUs (AMD EPYC), summing to 87 s.", "BoltzTraP2, band interpolation and Boltzmann transport (15 atoms, 7 bands, 8,672 irreducible k-points): 6.9 min on 32 vCPUs (AMD EPYC).", "Together these used 10 vCPU-hours."]}}